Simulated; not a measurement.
{"material": "amorphous Hf₂Si₂O₅N₂", "defect": "interstitial C", "method": "These results are calculated by density functional theory, in the hybrid HSE06 unless a key names another functional. The film is modelled by 6 periodic cells, with no surface, which were chosen from 12 for a low energy, a wide gap and few dangling bonds. First the learned potential PET-MAD-S 1.6 quenched them from the melt at about 70 K/ps, with springs to keep hot anions from pairing. r²SCAN then aged each by keeping whichever of over 100 local disturbances lowered it, and r²SCAN+rVV10 relaxed it to zero stress. Plain r²SCAN then relaxed its atoms once more. Each site is a random hollow of a cell. The film only relaxes about the defect, and isn't melted or annealed with it, so an impurity that was there during growth may be bonded otherwise. The search can move the defect by a bond or more, and to another place at each charge. Our plane-wave PAW DFT code relaxed each charge at fixed volume and spin, first in r²SCAN (500 eV) from distorted starts and from the neighbouring charges' structures, and then in HSE06 (450 eV) from the best of those, at Γ. Spin–orbit coupling and zero-point motion are left out. Charged cells have Kumagai and Oba's correction, and vertical levels that of Gake et al., both in our own code, with the film's dielectric constants from perturbation theory in r²SCAN, at Γ in one to three of its cells.", "known_error": "In our tests, mostly on vacancies, H and main-group guests in oxides and nitrides, a site's thermodynamic level in HSE06 moved by 0.05 eV in VASP at the same structures (root mean square), by 0.2 in a cell four times as large, and by 0.2 with 60% more starts, which moved a mean of six sites by 0.1. Most hardly moved, and a few by 1 eV or more. Those starts moved HSE06's vertical levels by 0.4 eV, and formation energies in both HSE06 and r²SCAN by 0.2, apart from two sites in Si₃N₄. Where we compared them, HSE06's gaps of such cells lay from about 1.5 eV under measured ones (SiO₂ and AlN) to about 1 over (Nb₂O₅), so whether a level near an edge is in a real film's gap isn't settled.", "check_against_measurements": "We found no measured level of an identified defect in an amorphous nitride. In HSE06, eleven vertical levels in amorphous oxides were 0.9 eV from measured absorption, photoemission and detrapping energies (root mean square), which misses our bar of 0.6, though an absorption also has the attraction that these leave out. The error in a change was 1.2 eV, against 2.1 for predicting none. HSE06's thermodynamic levels in two silicate glasses failed against redox potentials in melts: under 80% of pairs were in order, and changes were worse than predicting none. A melt compensates each charge and these cells don't, and the errors follow the defect's charge, by about 1 eV for each unit.", "definitions": "A level is the Fermi level at which two relaxed charges are equal in energy, whatever barrier lies between them. A vertical level keeps the atoms of its first charge, and has no attraction between electron and hole. Each method's edges are its own highest filled and lowest empty levels of the same cell with nothing added. They can be tail states, and they and the film's own traps can lie on the miscoordinated atoms that a fast quench leaves. U is the level at which a charge gains an electron less that at which it loses one. It is given only at sites where every carrier is on or beside the defect, and the spin on the C changes in both steps with no bond between anions made or broken, so its mean needn't be the difference of the mean levels. A carrier counts as spread if under about half of it lies in a sphere of 15 atoms' volume. So small a cell can't hold a shallow, hydrogen-like state. A state with no unpaired electron is spin-restricted. Each method has its own state of each charge, which is the lowest that it found, except that one with a spread carrier has to be 0.7 eV lower to count, and one with a carrier trapped elsewhere 0.5 eV. Charges that weren't tried can be lower, as the film itself can trap further carriers. A bond is any contact within 0.45 Å of the covalent radii's sum that no third atom bridges at over 80°. Formation energies have the Fermi level at the method's own valence edge, and exchange atoms with graphite. They leave out what the glass itself gained, where undoing the defect shows a gain. If the C held all the change, its formal valence would be the charge. An atom's spin or share is that in its Voronoi cell.", "charges_tried": ["+3", "+2", "+1", "0", "−1", "−2", "−3"], "charges_left_out_as_too_large_for_the_cell": ["+4", "−4"], "site": "3 of 6", "place_angstrom": [7.82, -0.11, 8.93], "the_host_cells_atoms_by_number_of_bonds_in_r2scan": {"Hf": {"5": 3, "6": 10, "7": 6, "8": 1}, "N": {"3": 8, "4": 12}, "O": {"2": 19, "3": 29, "4": 2}, "Si": {"4": 20}}, "structure_before_relaxing_made_from_the_r2scan_host": {"lattice_angstrom": [[11.173, -0.176, -0.069], [-0.179, 10.905, -0.076], [-0.07, -0.076, 11.481]], "positions_angstrom": {"Hf1": [9.82, 8.28, 0.69], "Hf2": [6.39, 10.63, 3.7], "Hf3": [3.21, 0.43, 2.74], "Hf4": [1.34, 8.07, 3.59], "Hf5": [1.79, 8.19, 10.33], "Hf6": [5.56, 7.29, 6.98], "Hf7": [5.02, 3.92, 2.46], "Hf8": [0.6, 6.17, 7.95], "Hf9": [10.5, 5.46, 2.31], "Hf10": [8.42, 5.91, 7.16], "Hf11": [3.77, 10.14, 5.66], "Hf12": [1.84, 3.45, 2.27], "Hf13": [9.34, 8.34, 8.86], "Hf14": [0.58, 10.73, 4.97], "Hf15": [7.4, 6.37, 3.82], "Hf16": [4.96, 10.08, 8.61], "Hf17": [9.96, 3.58, 8.81], "Hf18": [3.8, 6.68, 1.12], "Hf19": [6.39, 7.44, 10.22], "Hf20": [0.14, 4.32, 5.33], "N21": [3.0, 10.17, 9.88], "N22": [1.26, 10.11, 2.89], "N23": [10.41, 0.23, 6.31], "N24": [4.33, 10.01, 3.67], "N25": [6.77, 5.69, 5.77], "N26": [5.77, 7.52, 0.62], "N27": [3.21, 7.57, 2.92], "N28": [-0.15, 3.75, 3.24], "N29": [8.05, 8.77, 10.76], "N30": [10.16, 4.67, 6.95], "N31": [0.41, 4.94, 9.56], "N32": [5.6, 9.84, 10.6], "N33": [5.9, 3.23, 7.0], "N34": [0.13, 6.4, 4.53], "N35": [2.65, 0.86, 4.87], "N36": [6.21, 8.26, 3.45], "N37": [6.58, 3.26, 1.05], "N38": [10.32, 7.41, 7.2], "N39": [2.17, 6.42, 11.23], "N40": [5.38, 3.5, 9.83], "O41": [4.33, 7.89, 5.35], "O42": [5.39, 3.59, 4.41], "O43": [4.85, 5.0, 0.46], "O44": [5.8, 5.7, 2.91], "O45": [6.05, 0.85, 8.27], "O46": [3.55, 0.02, 7.58], "O47": [10.53, 1.79, 8.65], "O48": [4.35, 5.33, 6.32], "O49": [3.27, 4.53, 8.61], "O50": [7.12, 5.39, 10.91], "O51": [9.33, 2.32, 4.76], "O52": [8.28, 7.71, 2.04], "O53": [7.72, 0.86, 0.13], "O54": [3.26, 2.95, 6.56], "O55": [5.73, 0.74, 5.55], "O56": [3.17, 4.92, 2.18], "O57": [9.19, 3.77, 10.67], "O58": [1.89, 7.54, 8.53], "O59": [3.61, 2.39, 2.49], "O60": [2.57, 3.73, 10.94], "O61": [8.31, -0.14, 4.65], "O62": [9.6, 10.22, 8.66], "O63": [3.36, 8.66, 0.29], "O64": [2.17, 3.65, 4.31], "O65": [8.97, 2.17, 2.0], "O66": [6.62, 1.28, 2.65], "O67": [8.96, 6.23, 9.4], "O68": [0.69, 4.64, 0.92], "O69": [8.75, 5.17, 3.04], "O70": [10.76, 0.79, 3.36], "O71": [9.62, 6.13, 0.47], "O72": [10.89, 8.16, 10.39], "O73": [1.35, 1.44, 1.63], "O74": [0.79, 2.49, 5.97], "O75": [1.96, 9.22, 5.37], "O76": [1.73, 5.15, 6.59], "O77": [4.94, 7.91, 8.85], "O78": [6.12, 5.7, 8.39], "O79": [7.99, 1.48, 6.75], "O80": [5.44, 9.36, 6.83], "O81": [8.77, 7.02, 5.28], "O82": [7.54, 7.78, 7.85], "O83": [10.33, 10.18, 1.06], "O84": [6.92, 9.84, 1.54], "O85": [10.72, 8.76, 4.64], "O86": [3.07, 1.92, 9.27], "O87": [7.95, 4.03, 8.35], "O88": [1.12, 0.15, 8.35], "O89": [0.06, 7.61, 2.02], "O90": [4.17, 0.23, 1.01], "Si91": [2.61, 0.43, 8.86], "Si92": [5.66, 4.38, 5.75], "Si93": [6.31, 4.06, 8.46], "Si94": [2.3, 2.42, 5.38], "Si95": [6.02, 4.16, 11.29], "Si96": [10.72, 0.36, 7.96], "Si97": [0.38, 0.22, 2.14], "Si98": [9.03, 0.92, 5.64], "Si99": [1.39, 4.95, 10.96], "Si100": [10.34, 7.39, 5.42], "Si101": [8.78, 5.3, 10.76], "Si102": [3.14, 4.48, 7.02], "Si103": [9.96, 2.28, 3.25], "Si104": [7.15, 10.2, -0.09], "Si105": [4.07, 10.05, -0.21], "Si106": [6.72, 8.21, 1.81], "Si107": [4.5, 8.25, 3.76], "Si108": [7.47, 1.9, 1.4], "Si109": [3.61, 3.38, 9.73], "Si110": [6.37, 1.56, 6.84], "C111": [7.82, -0.11, 8.93]}}, "gap_in_hse06_ev": 4.3, "gap_in_r2scan_ev": 3.34, "levels": [{"charges": "+3/+2", "above_valence_edge_in_hse06_ev": 0.72, "below_conduction_edge_in_hse06_ev": 3.59, "above_valence_edge_in_r2scan_ev": 0.09, "notes_on_hse06": ["Here a carrier lies mainly on the film's atoms beyond the defect's first neighbours at charge +3, in a trap that the film has anyway or that the defect made."]}, {"charges": "+2/+1", "above_valence_edge_in_hse06_ev": 1.54, "below_conduction_edge_in_hse06_ev": 2.76, "above_valence_edge_in_r2scan_ev": 0.92}, {"charges": "+1/0", "above_valence_edge_in_hse06_ev": 1.83, "below_conduction_edge_in_hse06_ev": 2.47, "above_valence_edge_in_r2scan_ev": 1.27}, {"charges": "0/−1", "above_valence_edge_in_hse06_ev": 2.24, "below_conduction_edge_in_hse06_ev": 2.06, "above_valence_edge_in_r2scan_ev": 1.53}, {"charges": "−1/−2", "above_valence_edge_in_hse06_ev": 2.34, "below_conduction_edge_in_hse06_ev": 1.96, "above_valence_edge_in_r2scan_ev": 1.74}, {"charges": "−2/−3", "above_valence_edge_in_hse06_ev": 4.13, "below_conduction_edge_in_hse06_ev": 0.17, "above_valence_edge_in_r2scan_ev": 3.5, "notes_on_hse06": ["Here a carrier lies mainly on the film's atoms beyond the defect's first neighbours at charge −3, in a trap that the film has anyway or that the defect made."]}], "vertical_levels": [{"from_charge": "+2", "to_charge": "+1", "above_valence_edge_in_hse06_ev": 3.05, "below_conduction_edge_in_hse06_ev": 1.25}, {"from_charge": "+1", "to_charge": "+2", "above_valence_edge_in_hse06_ev": -0.04, "below_conduction_edge_in_hse06_ev": 4.34, "notes_on_hse06": ["Here it lies within the valence band."]}, {"from_charge": "+1", "to_charge": "0", "above_valence_edge_in_hse06_ev": 3.29, "below_conduction_edge_in_hse06_ev": 1.02}, {"from_charge": "0", "to_charge": "+1", "above_valence_edge_in_hse06_ev": 0.46, "below_conduction_edge_in_hse06_ev": 3.84}, {"from_charge": "0", "to_charge": "−1", "above_valence_edge_in_hse06_ev": 3.79, "below_conduction_edge_in_hse06_ev": 0.52}, {"from_charge": "−1", "to_charge": "0", "above_valence_edge_in_hse06_ev": 1.05, "below_conduction_edge_in_hse06_ev": 3.26}, {"from_charge": "−1", "to_charge": "−2", "above_valence_edge_in_hse06_ev": 3.57, "below_conduction_edge_in_hse06_ev": 0.73}, {"from_charge": "−2", "to_charge": "−1", "above_valence_edge_in_hse06_ev": 1.18, "below_conduction_edge_in_hse06_ev": 3.12}], "u_by_charge_in_hse06_ev": {"+1": 0.29, "0": 0.42, "−1": 0.1}, "states_in_hse06": [{"charge": "+3", "unpaired_electrons": 1, "carriers": "some trapped elsewhere in the film", "lowest_of_the_charges_tried_at_fermi_levels": "below 0.72 eV", "formation_energy_in_r2scan_ev": 0.51, "correction_included_in_hse06_ev": 1.11, "bonds_of_the_added_C": "N at 1.15, Si at 1.88 Å", "atoms_with_most_spin": [{"atom": "N39", "spin": 0.85, "from_the_added_atom_angstrom": 6.4, "bonds": "Si at 1.75, Hf at 2.15, Hf at 2.43 Å"}], "unpaired_electrons_tried_in_either_method": [1], "starts": {"HSE06": 2, "r²SCAN": 22}, "largest_force_ev_per_angstrom": 0.027, "relaxed_positions_of_atoms_that_moved_over_0.15_angstrom": {"Hf1": [10.11, 8.28, 0.71], "Hf2": [6.31, 11.15, 3.89], "Hf3": [3.15, 0.29, 2.78], "Hf5": [1.8, 8.12, 10.13], "Hf6": [5.85, 7.65, 7.06], "Hf7": [4.94, 3.74, 2.73], "Hf8": [0.63, 5.95, 7.88], "Hf12": [1.91, 3.34, 2.1], "Hf13": [9.58, 8.23, 8.62], "Hf15": [7.14, 6.11, 3.89], "Hf16": [5.12, 10.45, 8.64], "Hf18": [4.02, 6.65, 1.45], "Hf19": [5.68, 7.18, 10.45], "N21": [2.7, 10.07, 9.92], "N22": [1.1, 10.12, 3.0], "N24": [4.51, 10.08, 3.8], "N25": [6.68, 5.93, 5.97], "N26": [5.96, 7.84, 0.85], "N27": [3.31, 7.71, 3.06], "N28": [0.01, 3.76, 3.16], "N29": [8.21, 8.64, 10.42], "N32": [5.27, 10.52, 10.8], "N33": [5.8, 3.45, 7.09], "N35": [2.69, 0.72, 4.87], "N36": [6.39, 8.12, 3.6], "N37": [6.33, 3.68, 1.14], "N38": [10.46, 7.25, 7.05], "N39": [2.05, 6.41, 11.42], "O41": [4.45, 8.03, 5.49], "O42": [6.02, 4.04, 4.42], "O43": [4.79, 5.63, -0.23], "O44": [5.47, 5.77, 2.67], "O45": [6.3, 1.14, 8.32], "O47": [10.4, 1.77, 8.74], "O48": [4.14, 5.22, 6.07], "O49": [3.23, 4.41, 8.52], "O50": [7.12, 5.54, 10.84], "O51": [9.49, 2.54, 4.73], "O52": [8.51, 8.37, 1.87], "O53": [7.49, 1.33, 0.37], "O54": [3.22, 2.77, 6.54], "O55": [5.73, 1.14, 5.62], "O56": [3.34, 4.75, 1.92], "O58": [1.99, 7.3, 8.45], "O59": [3.74, 2.12, 2.18], "O61": [8.29, 0.17, 4.65], "O62": [9.72, 10.13, 8.59], "O63": [3.85, 8.16, -0.47], "O64": [2.73, 3.43, 4.04], "O65": [8.86, 2.62, 2.08], "O66": [6.45, 1.86, 2.83], "O67": [9.14, 6.21, 9.3], "O69": [8.69, 5.35, 2.92], "O70": [10.56, 0.83, 3.16], "O72": [10.97, 8.12, 10.27], "O74": [0.86, 2.43, 5.52], "O76": [1.65, 4.9, 6.49], "O77": [5.39, 8.42, 8.91], "O78": [5.78, 5.92, 8.51], "O79": [8.07, 1.89, 6.68], "O80": [5.58, 9.7, 6.82], "O81": [8.8, 6.77, 5.15], "O82": [7.8, 7.81, 7.64], "O83": [10.52, 10.23, 0.81], "O84": [6.67, 10.23, 1.86], "O86": [3.16, 1.83, 9.41], "O87": [7.82, 4.27, 8.38], "O88": [1.14, 0.32, 8.18], "O89": [0.23, 7.55, 1.98], "O90": [3.52, -0.82, 1.23], "Si92": [5.64, 4.61, 5.88], "Si93": [6.18, 4.3, 8.52], "Si94": [2.43, 2.33, 5.21], "Si95": [5.91, 4.41, 11.23], "Si98": [9.07, 1.17, 5.64], "Si100": [10.34, 7.26, 5.3], "Si102": [3.12, 4.32, 6.92], "Si104": [6.62, 10.81, 0.32], "Si105": [3.89, 9.84, -0.3], "Si106": [6.91, 8.52, 2.02], "Si107": [4.68, 8.34, 3.87], "Si108": [7.35, 2.43, 1.56], "Si110": [6.45, 1.88, 6.9], "C111": [7.91, -1.36, 11.03]}}, {"charge": "+2", "unpaired_electrons": 0, "carriers": "on or beside the defect", "lowest_of_the_charges_tried_at_fermi_levels": "above 0.72 eV and below 1.54 eV", "formation_energy_in_r2scan_ev": 0.6, "correction_included_in_hse06_ev": 0.64, "bonds_of_the_added_C": "N at 1.16, Si at 1.90 Å", "unpaired_electrons_tried_in_either_method": [0, 2], "starts": {"HSE06": 1, "r²SCAN": 35}, "largest_force_ev_per_angstrom": 0.029, "relaxed_positions_of_atoms_that_moved_over_0.15_angstrom": {"Hf1": [10.06, 8.26, 0.7], "Hf2": [6.32, 10.85, 3.74], "Hf7": [4.92, 3.92, 2.71], "Hf10": [8.5, 5.78, 7.07], "Hf13": [9.47, 8.16, 8.61], "Hf19": [6.0, 6.99, 10.33], "N21": [2.82, 10.14, 9.81], "N26": [5.76, 7.78, 0.68], "N29": [8.01, 8.46, 10.43], "N32": [5.33, 10.24, 10.68], "N36": [6.33, 8.35, 3.44], "N37": [6.33, 3.64, 1.2], "N38": [10.41, 7.28, 7.07], "O42": [5.43, 3.55, 4.55], "O43": [4.92, 5.59, -0.27], "O44": [5.62, 5.79, 2.97], "O47": [10.42, 1.68, 8.7], "O52": [8.35, 8.15, 1.73], "O53": [7.41, 1.39, 0.24], "O56": [3.28, 4.89, 1.97], "O61": [8.27, 0.05, 4.57], "O62": [9.6, 10.08, 8.6], "O65": [8.79, 2.45, 2.12], "O66": [6.4, 1.61, 2.76], "O67": [9.16, 6.11, 9.29], "O69": [8.68, 5.39, 2.91], "O70": [10.6, 0.81, 3.27], "O78": [5.98, 5.65, 8.49], "O82": [7.63, 7.62, 7.71], "O83": [10.43, 10.22, 0.91], "O84": [6.74, 10.18, 1.61], "O88": [1.08, 0.17, 8.16], "O90": [3.83, 0.34, 0.97], "Si95": [5.95, 4.29, 11.24], "Si104": [6.65, 10.84, 0.1], "Si105": [3.8, 10.17, -0.22], "Si106": [6.76, 8.48, 1.79], "Si108": [7.28, 2.31, 1.58], "C111": [7.94, -1.34, 10.79]}}, {"charge": "+1", "unpaired_electrons": 1, "carriers": "on or beside the defect", "lowest_of_the_charges_tried_at_fermi_levels": "above 1.54 eV and below 1.83 eV", "formation_energy_in_r2scan_ev": 1.52, "correction_included_in_hse06_ev": 0.18, "bonds_of_the_added_C": "N at 1.23, Si at 1.89, Hf at 2.52 Å", "atoms_with_most_spin": [{"atom": "C111", "spin": 0.49}, {"atom": "N29", "spin": 0.22, "from_the_added_atom_angstrom": 1.2, "bonds": "C at 1.23, Hf at 2.28, Hf at 2.32, Hf at 2.59 Å"}], "other_minima": [{"uncorrected_energy_over_this_in_hse06_ev": 0.24, "unpaired_electrons": 1}], "unpaired_electrons_tried_in_either_method": [1], "starts": {"HSE06": 2, "r²SCAN": 30}, "largest_force_ev_per_angstrom": 0.04, "relaxed_positions_of_atoms_that_moved_over_0.15_angstrom": {"Hf2": [6.32, 10.82, 3.73], "Hf7": [4.97, 3.89, 2.67], "Hf10": [8.5, 5.78, 7.05], "Hf13": [9.4, 8.17, 8.67], "Hf19": [6.0, 7.04, 10.33], "N21": [2.84, 10.15, 9.83], "N26": [5.71, 7.75, 0.72], "N29": [7.92, 8.27, 10.45], "N31": [0.48, 4.79, 9.54], "N32": [5.38, 10.14, 10.67], "N37": [6.37, 3.58, 1.15], "N38": [10.37, 7.29, 7.09], "O43": [4.93, 5.57, -0.24], "O47": [10.41, 1.68, 8.7], "O52": [8.3, 8.03, 1.83], "O53": [7.42, 1.27, 0.22], "O56": [3.32, 4.86, 1.97], "O61": [8.27, 0.02, 4.57], "O62": [9.58, 10.07, 8.57], "O65": [8.8, 2.4, 2.08], "O66": [6.41, 1.59, 2.75], "O67": [9.2, 6.06, 9.26], "O69": [8.7, 5.34, 2.91], "O70": [10.63, 0.82, 3.28], "O78": [5.99, 5.65, 8.47], "O82": [7.61, 7.62, 7.69], "O83": [10.48, 10.2, 0.94], "O84": [6.75, 10.12, 1.63], "O88": [1.08, 0.18, 8.2], "O90": [3.89, 0.33, 0.98], "Si95": [5.96, 4.29, 11.22], "Si104": [6.78, 10.66, 0.06], "Si105": [3.85, 10.15, -0.21], "Si106": [6.73, 8.44, 1.83], "Si108": [7.29, 2.23, 1.53], "C111": [8.22, -1.49, 10.98]}}, {"charge": "0", "unpaired_electrons": 0, "carriers": "on or beside the defect", "lowest_of_the_charges_tried_at_fermi_levels": "above 1.83 eV and below 2.24 eV", "formation_energy_in_r2scan_ev": 2.79, "bonds_of_the_added_C": "N at 1.30, Si at 1.85, Hf at 2.19 Å", "other_minima": [{"uncorrected_energy_over_this_in_hse06_ev": 0.11, "unpaired_electrons": 0}, {"uncorrected_energy_over_this_in_hse06_ev": 0.37, "unpaired_electrons": 2}], "unpaired_electrons_tried_in_either_method": [0, 2], "starts": {"HSE06": 3, "r²SCAN": 38}, "largest_force_ev_per_angstrom": 0.047, "relaxed_positions_of_atoms_that_moved_over_0.15_angstrom": {"Hf2": [6.31, 10.8, 3.73], "Hf7": [4.99, 3.89, 2.66], "Hf10": [8.49, 5.79, 7.04], "Hf13": [9.36, 8.16, 8.71], "Hf19": [6.05, 7.1, 10.34], "N21": [2.86, 10.14, 9.84], "N26": [5.7, 7.75, 0.74], "N29": [7.98, 8.21, 10.52], "N31": [0.49, 4.78, 9.54], "N32": [5.4, 10.09, 10.67], "N37": [6.37, 3.55, 1.12], "O43": [4.95, 5.58, -0.24], "O47": [10.39, 1.67, 8.69], "O52": [8.26, 7.9, 1.95], "O53": [7.41, 1.23, 0.22], "O56": [3.33, 4.86, 1.98], "O62": [9.57, 10.07, 8.58], "O65": [8.81, 2.4, 2.06], "O66": [6.43, 1.58, 2.75], "O67": [9.21, 6.02, 9.24], "O69": [8.74, 5.29, 2.93], "O70": [10.61, 0.8, 3.22], "O72": [10.88, 8.11, 10.24], "O78": [6.0, 5.65, 8.46], "O82": [7.6, 7.61, 7.68], "O83": [10.64, 10.15, 0.87], "O84": [6.74, 10.09, 1.66], "O90": [3.91, 0.31, 1.0], "Si95": [5.97, 4.3, 11.22], "Si104": [6.82, 10.59, 0.05], "Si105": [3.87, 10.13, -0.21], "Si106": [6.72, 8.41, 1.86], "Si108": [7.29, 2.2, 1.51], "C111": [8.31, -1.55, 11.19]}}, {"charge": "−1", "unpaired_electrons": 1, "carriers": "on or beside the defect", "lowest_of_the_charges_tried_at_fermi_levels": "above 2.24 eV and below 2.34 eV", "formation_energy_in_r2scan_ev": 4.32, "correction_included_in_hse06_ev": 0.07, "bonds_of_the_added_C": "N at 1.39, Si at 1.87, Hf at 2.34, Hf at 2.37 Å", "atoms_with_most_spin": [{"atom": "C111", "spin": 0.47}, {"atom": "N29", "spin": 0.18, "from_the_added_atom_angstrom": 1.4, "bonds": "C at 1.39, Hf at 2.19, Hf at 2.22, Hf at 2.23 Å"}], "unpaired_electrons_tried_in_either_method": [1, 3], "starts": {"HSE06": 1, "r²SCAN": 33}, "largest_force_ev_per_angstrom": 0.045, "relaxed_positions_of_atoms_that_moved_over_0.15_angstrom": {"Hf2": [6.3, 10.8, 3.72], "Hf3": [3.09, 0.46, 3.0], "Hf7": [4.95, 3.93, 2.66], "Hf11": [3.88, 10.08, 5.87], "Hf14": [0.7, 10.65, 5.25], "Hf16": [5.62, 9.98, 8.74], "Hf18": [3.77, 6.81, 1.04], "Hf19": [6.23, 7.18, 10.29], "N21": [2.22, 10.28, 10.12], "N22": [1.11, 10.22, 3.16], "N24": [4.32, 10.07, 3.82], "N26": [5.74, 7.78, 0.66], "N29": [8.13, 8.31, 10.64], "N31": [0.48, 4.75, 9.54], "N32": [5.0, 10.6, 10.65], "N35": [2.7, 0.84, 5.13], "N37": [6.27, 3.55, 1.1], "N38": [10.3, 7.25, 7.17], "O43": [4.93, 5.62, -0.27], "O45": [6.31, 0.88, 8.25], "O46": [3.82, -0.32, 7.95], "O47": [10.61, 1.66, 8.73], "O50": [7.26, 5.32, 10.87], "O51": [9.41, 2.47, 4.74], "O52": [8.26, 7.99, 1.98], "O53": [7.42, 1.23, 0.22], "O56": [3.3, 4.89, 1.99], "O61": [8.25, 0.05, 4.58], "O62": [9.91, 10.04, 8.6], "O63": [3.34, 8.62, 0.06], "O65": [8.71, 2.57, 2.06], "O66": [6.4, 1.57, 2.74], "O67": [9.2, 6.02, 9.28], "O69": [8.73, 5.37, 2.96], "O70": [10.42, 0.86, 3.14], "O73": [1.29, 1.49, 1.8], "O75": [2.06, 9.17, 5.51], "O79": [8.04, 1.67, 6.64], "O80": [5.68, 9.33, 6.79], "O82": [7.59, 7.65, 7.77], "O83": [10.47, 10.13, 0.99], "O84": [6.7, 10.13, 1.56], "O85": [10.79, 8.72, 4.79], "O88": [1.29, 0.22, 7.83], "O90": [3.61, 0.02, 1.23], "Si95": [5.92, 4.34, 11.2], "Si103": [9.86, 2.4, 3.16], "Si104": [6.57, 10.67, -0.05], "Si105": [3.57, 10.22, -0.25], "Si106": [6.7, 8.47, 1.8], "Si108": [7.23, 2.22, 1.49], "C111": [7.42, -1.59, 10.36]}}, {"charge": "−2", "unpaired_electrons": 0, "carriers": "on or beside the defect", "lowest_of_the_charges_tried_at_fermi_levels": "above 2.34 eV and below 4.13 eV", "formation_energy_in_r2scan_ev": 6.06, "correction_included_in_hse06_ev": 0.4, "bonds_of_the_added_C": "N at 1.47, Si at 1.87, Hf at 2.23, Hf at 2.28 Å", "unpaired_electrons_tried_in_either_method": [0, 2], "starts": {"HSE06": 1, "r²SCAN": 34}, "largest_force_ev_per_angstrom": 0.024, "relaxed_positions_of_atoms_that_moved_over_0.15_angstrom": {"Hf3": [3.17, 0.49, 2.94], "Hf11": [3.86, 10.1, 5.85], "Hf14": [0.67, 10.7, 5.16], "Hf16": [5.76, 9.98, 8.67], "Hf19": [6.37, 7.28, 10.14], "N21": [2.27, 10.27, 10.09], "N22": [1.23, 10.16, 3.07], "N29": [8.19, 8.26, 10.68], "N31": [0.44, 4.78, 9.55], "N32": [5.06, 10.54, 10.57], "N35": [2.7, 0.86, 5.07], "N37": [6.53, 3.4, 1.18], "O45": [6.25, 0.95, 8.24], "O46": [3.88, -0.32, 7.9], "O53": [7.52, 1.1, 0.16], "O62": [10.18, 10.03, 8.71], "O63": [3.33, 8.64, 0.11], "O67": [9.15, 6.06, 9.29], "O73": [1.29, 1.47, 1.77], "O79": [8.04, 1.65, 6.67], "O80": [5.72, 9.34, 6.7], "O82": [7.57, 7.63, 7.77], "O84": [6.79, 9.94, 1.37], "O86": [3.19, 1.85, 9.19], "O88": [1.39, 0.34, 7.82], "O90": [3.71, 0.08, 1.16], "Si96": [10.92, 0.34, 7.92], "Si104": [6.66, 10.56, -0.19], "Si105": [3.63, 10.21, -0.29], "Si106": [6.68, 8.32, 1.68], "Si108": [7.39, 2.02, 1.49], "C111": [7.56, -1.58, 10.14]}}, {"charge": "−3", "unpaired_electrons": 1, "carriers": "some trapped elsewhere in the film", "lowest_of_the_charges_tried_at_fermi_levels": "above 4.13 eV", "formation_energy_in_r2scan_ev": 9.55, "correction_included_in_hse06_ev": 0.82, "bonds_of_the_added_C": "N at 1.47, Si at 1.87, Hf at 2.22, Hf at 2.34 Å", "atoms_with_most_spin": [{"atom": "Hf9", "spin": 0.32, "from_the_added_atom_angstrom": 6.2, "bonds": "O at 1.98, O at 2.09, O at 2.12, N at 2.15, O at 2.23, N at 2.69 Å"}, {"atom": "Hf12", "spin": 0.17, "from_the_added_atom_angstrom": 8.1, "bonds": "O at 2.08, O at 2.09, O at 2.10, O at 2.10, O at 2.15, N at 2.21 Å"}], "other_minima": [{"uncorrected_energy_over_this_in_hse06_ev": 0.07, "unpaired_electrons": 1}, {"uncorrected_energy_over_this_in_hse06_ev": 0.77, "unpaired_electrons": 1, "carriers": "on or beside the defect"}], "unpaired_electrons_tried_in_either_method": [1], "starts": {"HSE06": 3, "r²SCAN": 15}, "largest_force_ev_per_angstrom": 0.038, "relaxed_positions_of_atoms_that_moved_over_0.15_angstrom": {"Hf2": [6.28, 10.74, 3.71], "Hf3": [3.07, 0.48, 2.97], "Hf5": [1.63, 8.18, 10.27], "Hf7": [5.0, 3.9, 2.63], "Hf9": [10.63, 5.44, 2.18], "Hf11": [3.85, 10.07, 5.88], "Hf13": [9.17, 8.33, 8.89], "Hf14": [0.67, 10.63, 5.19], "Hf16": [5.73, 9.9, 8.73], "Hf19": [6.22, 7.19, 10.33], "N21": [2.21, 10.29, 10.12], "N22": [1.13, 10.17, 3.11], "N24": [4.28, 10.06, 3.81], "N26": [5.66, 7.76, 0.69], "N29": [8.1, 8.16, 10.71], "N31": [0.49, 4.79, 9.48], "N32": [5.0, 10.54, 10.61], "N34": [0.19, 6.45, 4.7], "N35": [2.65, 0.86, 5.09], "N37": [6.31, 3.48, 1.07], "O43": [4.92, 5.57, -0.24], "O45": [6.23, 0.87, 8.25], "O46": [3.82, -0.35, 7.93], "O50": [7.26, 5.31, 10.88], "O52": [8.2, 7.86, 2.03], "O53": [7.41, 1.14, 0.18], "O56": [3.36, 4.87, 1.96], "O62": [10.01, 10.06, 8.64], "O63": [3.26, 8.64, 0.11], "O65": [8.74, 2.44, 2.01], "O66": [6.42, 1.5, 2.7], "O67": [9.17, 6.05, 9.25], "O68": [0.69, 4.46, 0.8], "O69": [8.85, 5.33, 3.02], "O70": [10.46, 0.81, 3.23], "O73": [1.27, 1.49, 1.84], "O75": [2.02, 9.17, 5.52], "O80": [5.66, 9.32, 6.76], "O82": [7.54, 7.67, 7.73], "O84": [6.76, 10.04, 1.5], "O86": [3.14, 1.85, 9.15], "O88": [1.32, 0.28, 7.82], "O90": [3.67, 0.08, 1.2], "Si95": [5.94, 4.31, 11.2], "Si96": [10.85, 0.33, 7.88], "Si101": [8.89, 5.27, 10.67], "Si104": [6.59, 10.56, -0.12], "Si105": [3.57, 10.22, -0.26], "Si106": [6.66, 8.41, 1.81], "Si108": [7.25, 2.13, 1.44], "C111": [7.48, -1.64, 10.25]}}]}